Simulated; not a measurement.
{"title": "First ligand exchange, on hydroxylated monoclinic HfO₂(-111), with 2.3 terminal OH and 2.3 bridging OH per nm²: SiH₂(NHtBu)₂ binds at O–H and loses NHtBu as tBuNH₂", "sort": "first ligand exchange", "process": "Steps of this sort occur in a precursor's half-cycle of atomic layer deposition. These molecules and this surface are one of many combinations that were calculated for comparison, and need not be a working process.", "equation": "O–H* + SiH₂(NHtBu)₂ → O–SiH₂(NHtBu)* + tBuNH₂", "notation": "A star marks what is bound to the surface. NHtBu is tert-butylamido.", "surface": "hydroxylated monoclinic HfO₂(-111), with 2.3 terminal OH and 2.3 bridging OH per nm²", "molecules": ["SiH₂(NHtBu)₂, bis(tert-butylamino)silane (BTBAS)", "tBuNH₂, tert-butylamine"], "series": [{"series": "on several surfaces: SiH₂(NHtBu)₂ binds at X–H and loses NHtBu as tBuNH₂", "what_changes": "the surface", "here": "hydroxylated monoclinic HfO₂(-111), with 2.3 terminal OH and 2.3 bridging OH per nm²"}, {"series": "on hydroxylated monoclinic HfO₂(-111), with 2.3 terminal OH and 2.3 bridging OH per nm²: SiH₂L₂ binds at O–H and loses L as HL", "what_changes": "the ligand L", "here": "NHtBu"}], "method": {"slab": "The slab was cut from the bulk crystal, with 3 trilayers, of which the lowest is held. Water was split on it, at places that were sought with the learned potential PET-MAD and ranked in r²SCAN+rVV10. Its back has the same ending, which is held too. The cell has r²SCAN+rVV10's own lattice constants. A terminal OH can lean over to bridge two Hf at almost no change of energy, so an adsorbate can move it. On the like face of ZrO₂ every OH is bridging. For this record DFT relaxed all but the 45 held atoms of the slab's 126 (Hf₃₆H₁₂O₇₈), in a periodic cell of 11.87 by 12.09 Å at 114° (1.31 nm²) that is 30 Å high. Any DFT that went into making the slab beforehand, as for its lattice constants, was done in our DFT code, another plane-wave PAW code.", "dft": "Plane-wave PAW DFT in VASP 6.6.1, with a cutoff of 500 eV, the Γ point alone, Gaussian smearing of 0.01 eV and a dipole correction. Each gas is one molecule in a box, at the same cutoff. The PAW datasets are VASP's C_GW_new, H_GW, Hf_sv_GW, N_GW_new, O_GW_new and Si, whose projectors are applied in real space on slabs. Structures were converged on r²SCAN+rVV10's own forces, to 0.03 eV/Å unless a doubt says otherwise, by our optimiser, in which a learned potential only chooses the next point. Each energy is then a single point from a fresh start, with its total moment held at a whole number. Where a closed shell on a slab had orbitals that polarise easily, or a narrow gap, a start with opposed moments was tried too, and a triplet if that won, if the gap was narrow or, in r²SCAN+rVV10, if one atom had filled and empty levels close together. A molecule with a small gap was tried at other total moments. Other methods began from r²SCAN+rVV10's moments, and on a slab kept an open shell's total. The lowest state is given, and that search can miss a lower one. The values in HSE06-D3(BJ), rev-vdW-DF2 and RPBE are such single points on r²SCAN+rVV10's structures, and not those methods' own minima or saddles. RPBE has no dispersion term, so can put a state that dispersion binds, as it does a large adsorbed molecule, far too high. Short launches in RPBE start each run, seed its spins, and print the charges of r²SCAN+rVV10's orbitals, which they then hold still. Their energies and forces, of which VASP can warn, aren't used.", "search": "Paths were searched with the potential PET-MAD (PET-MAD-S 1.6, learned from r²SCAN without spin), with D3(BJ) added. From 16 choices of reacting atoms it relaxed 288 poses with the bonds half made, tried to climb from 41 of them to saddles, and drove the bonds from 20 other starts, and found 32 paths, repeats included. The choices were of these sorts: at an OH bonded to one Hf, with that group's own hydrogen; at an OH bonded to two Hf, with that group's own hydrogen; at an OH bonded to two Hf, with the proton of a neighbour, an OH bonded to one Hf; at an OH bonded to one Hf, with the proton of a neighbour, an OH bonded to two Hf; at an O atom bonded to three Hf, with the proton of a neighbour, an OH bonded to two Hf; at an O atom bonded to three Hf, with the proton of a neighbour, an OH bonded to one Hf. A second learned potential made 187 further searches for saddles and relaxed 200 poses of the adsorbed gas. 9 of the lowest paths were then tried in DFT. The record gives one that runs downhill from the gas if there is one, and otherwise the lowest, preferring those without side reactions. Each saddle has a negative curvature in DFT, and was followed down on both sides. A lower path, or another reaction altogether, may exist. Any barrier between the gas and the path's start wasn't searched for in DFT.", "zero_point_terms": "They are harmonic, from the vibrations of 15 atoms at and around the reacting bonds, with all the others held. Each is for r²SCAN+rVV10's own states, and needn't suit a method whose value is between others. None is given for a value whose free molecule isn't wholly among those atoms. DFT's are from central differences of 0.03 Å, which soften the turning of an X–H, so that a free H₂'s or HF's reads up to about 200i cm⁻¹. "}, "known_errors": ["This sort of step missed our check against measurements. Against 4 measured apparent activation energies, of silanes with silica's OH and of water with Al–CH₃, with zero-point terms added, r²SCAN+rVV10 was off by 0.27 eV on average (31% of their mean size), and too low in 2. On the same structures the error was 0.26 eV (30%) in HSE06-D3(BJ), 0.28 eV (33%) in rev-vdW-DF2, 0.48 eV (56%) in RPBE. Of 5 differences over 0.3 eV between those cases, r²SCAN+rVV10 had the right sign in 3, and was off by 0.45 eV (55%) on average. One reference was measured in supercritical CO₂, and one is our slope through two measured rates. No barrier of a metal precursor, or on a nitride, was checked. As a rough test of energies, one molecule's ligand exchanges in r²SCAN+rVV10 released this share of a whole cycle's measured heat, which includes the film's condensation: 72% for Al₂O₃. These checks, and any counts of repeated searches, are from calculations in our DFT code, another code. On our DFT code's structures for 81 cases, VASP's barriers and energies differed from that code's by a mean 0.016 eV in r²SCAN+rVV10 (1.4% of their mean size), by 0.009 eV or less in HSE06-D3(BJ) and RPBE (under 1%), and by 0.031 eV in rev-vdW-DF2 (3%). In the 38 quickest of 64 cases that were repeated whole, r²SCAN+rVV10's values differed by a median 0.013 eV (1%). But three of those searches ended with another path or site, and had values up to fourfold, or 1.5 eV, apart.", "In 97 random steps of this kind, searched with one potential, a second search with twice the tries found a path more than 0.1 eV lower, or one with no barrier, in 16, where barriers averaged 0.9 eV. Three slower ones hadn't ended, and neither search can find a mechanism that wasn't among its routes.", "In our DFT code, a finer k-mesh moved barriers and reaction energies by under 0.01 eV on average (under 1%), and by 0.17 eV at most.", "Energies are electronic ones, extrapolated to no smearing, with no zero-point, thermal or entropy terms and no spin–orbit coupling. They hold for this slab and coverage, and the slab's size wasn't varied for this case."], "doubts": ["Some of these results are doubtful; see the notes after them."], "reacting_bonds": {"site_and_mechanism": "at an O atom bonded to three Hf, with the proton of a neighbour, an OH bonded to two Hf", "bonds_to_form": ["H120–N134", "Si127–O114"], "bonds_to_break": ["O117–H120"], "bonds_free_to_break_or_stay": ["Si127–N134"]}, "outcome": "Two saddles were found on the path. The path's largest rise is from the adsorbed complex to the products apart.", "values": [{"quantity": "barrier", "definition": "The energy of saddle 2 less that of the adsorbed complex. It's the path's largest rise from a minimum to a later saddle. The path itself starts 0.14 eV above the latter, and no barrier between those two was calculated. In HSE06-D3(BJ), rev-vdW-DF2 and RPBE, another of the path's saddles or minima gives a larger value, which is the one given.", "eV": {"r²SCAN+rVV10": 0.36, "HSE06-D3(BJ)": 0.33, "rev-vdW-DF2": 0.37, "RPBE": 0.94}, "agreement": "The slab's 3 methods with dispersion span 0.04 eV, or 11% of r²SCAN+rVV10's value.", "zero_point_term_to_add_eV": {"r²SCAN+rVV10": 0.04}}, {"quantity": "saddle's energy from the gas", "definition": "The energy of saddle 2 less that of the reactants apart. It's negative where the saddle lies below the gas's level. In HSE06-D3(BJ), rev-vdW-DF2 and RPBE, another of the path's saddles or minima gives a larger value, which is the one given.", "eV": {"r²SCAN+rVV10": -1.02, "HSE06-D3(BJ)": -1.22, "rev-vdW-DF2": -0.78, "RPBE": 1.27}, "agreement": "The slab's 3 methods with dispersion agree on the sign, and span 0.44 eV, or 43% of r²SCAN+rVV10's value. RPBE, without dispersion, has the opposite sign to r²SCAN+rVV10."}, {"quantity": "reverse barrier", "definition": "The energy of saddle 1 less that of intermediate 1. It's the largest such rise on the way back from the path's end. In RPBE, another of the path's saddles or minima gives a larger value, which is the one given.", "eV": {"r²SCAN+rVV10": 0.19, "HSE06-D3(BJ)": 0.25, "rev-vdW-DF2": 0.23, "RPBE": 0.8}, "agreement": "The slab's 3 methods with dispersion span 0.06 eV, or 32% of r²SCAN+rVV10's value.", "zero_point_term_to_add_eV": {"r²SCAN+rVV10": -0.15}}, {"quantity": "largest rise", "definition": "Each method's own largest rise from one state to a later one, between the reactants and the products, among the states that it calculated. In r²SCAN+rVV10 it's from the adsorbed complex to the products apart.", "eV": {"r²SCAN+rVV10": 0.92, "HSE06-D3(BJ)": 0.94, "rev-vdW-DF2": 0.82, "RPBE": 1.27}, "agreement": "The slab's 3 methods with dispersion span 0.12 eV, or 13% of r²SCAN+rVV10's value."}, {"quantity": "adsorption energy"}, {"quantity": "reaction energy", "definition": "The energy of the products apart less that of the reactants apart. It's negative where the step releases energy. The surface after was relaxed from this path's end, and may not be in its lowest form.", "eV": {"r²SCAN+rVV10": -0.46, "HSE06-D3(BJ)": -0.6, "rev-vdW-DF2": -0.33, "RPBE": 0.38}, "agreement": "The slab's 3 methods with dispersion agree on the sign, and span 0.27 eV, or 59% of r²SCAN+rVV10's value. RPBE, without dispersion, has the opposite sign to r²SCAN+rVV10."}, {"quantity": "reaction energy to the lowest product found", "definition": "The same equation's energy, to the lowest product of a separate search over sites and conformers, which a learned potential proposed and DFT relaxed. No path to that product was calculated. This case's series take this value. Its route or site, before it relaxed: at an OH bonded to one Hf, with that group's own hydrogen. In it O121 is bonded to Si127 and Hf97; Si127 is bonded to H129, O121, H128, O109 and N149.", "eV": {"r²SCAN+rVV10": -1.76, "HSE06-D3(BJ)": -1.95, "rev-vdW-DF2": -1.44, "RPBE": -0.31}, "agreement": "The slab's 3 methods with dispersion agree on the sign, and span 0.51 eV, or 29% of r²SCAN+rVV10's value. RPBE, without dispersion, has the same sign as r²SCAN+rVV10."}, {"quantity": "reaction energy before anything leaves", "definition": "The energy of the path's end less that of the reactants apart.", "eV": {"r²SCAN+rVV10": -1.08, "HSE06-D3(BJ)": -1.29, "rev-vdW-DF2": -0.89, "RPBE": 0.47}, "agreement": "The slab's 3 methods with dispersion agree on the sign, and span 0.40 eV, or 37% of r²SCAN+rVV10's value. RPBE, without dispersion, has the opposite sign to r²SCAN+rVV10."}, {"quantity": "desorption energy of what leaves", "definition": "The energy of the products apart less that of the path's end. It includes the surface's relaxation afterwards, and no barrier to it was searched for.", "eV": {"r²SCAN+rVV10": 0.62, "HSE06-D3(BJ)": 0.69, "rev-vdW-DF2": 0.56, "RPBE": -0.09}, "agreement": "The slab's 3 methods with dispersion agree on the sign, and span 0.13 eV, or 21% of r²SCAN+rVV10's value. RPBE, without dispersion, has the opposite sign to r²SCAN+rVV10."}], "rate_constants": {"about": "log₁₀ of rates in s⁻¹ over one saddle at one site, by harmonic transition-state theory. Each takes its method's energies, and r²SCAN+rVV10's quantum vibrations of the atoms that the zero-point terms cover, with those under 50 cm⁻¹ raised to that. The spread is that of the methods with dispersion. It isn't the whole error, since tunnelling, other paths, anharmonic motion and the other atoms' entropy are left out. None is given where a barrier is too low for the theory, or from a molecule that the method binds by under 3kT. They haven't been checked against measurements, and aren't rates of growth or etching.", "tables": [{"of": "Backwards from intermediate 1 over saddle 1. The molecule can desorb instead, so this doesn't rank gases by how readily they react. In RPBE another saddle or minimum gives a larger rise, so there the step is probably slower.", "rates": [{"celsius": 100, "log10_per_second": {"r²SCAN+rVV10": null, "HSE06-D3(BJ)": 11.3, "rev-vdW-DF2": 11.6, "RPBE": null}}, {"celsius": 200, "log10_per_second": {"r²SCAN+rVV10": null, "HSE06-D3(BJ)": 11.6, "rev-vdW-DF2": 11.8, "RPBE": null}}, {"celsius": 300, "log10_per_second": {"r²SCAN+rVV10": null, "HSE06-D3(BJ)": 11.8, "rev-vdW-DF2": 12.0, "RPBE": null}}, {"celsius": 400, "log10_per_second": {"r²SCAN+rVV10": null, "HSE06-D3(BJ)": 12.0, "rev-vdW-DF2": 12.1, "RPBE": null}}]}]}, "notes": ["HSE06-D3(BJ)'s exact exchange is on VASP's coarser grid (PRECFOCK = Fast). "], "states": {"about": "All of these are r²SCAN+rVV10's, unless a key names another method. An atom's number is its place in the cell, and a bonded neighbour is any atom within about 1.3 times the sum of the covalent radii, which at a saddle can be a mere contact. Energies count from the surface before the step, with any arriving gas far away. An imaginary wavenumber is from DFT's curvature along a direction that the optimiser's model gave, so its size is roughly a lower limit. Stiff vibrations are the harmonic ones above 1300 cm⁻¹, of the atoms around the reacting bonds alone. A slab's gap and edges are those of the whole thin slab at its k-points, surface states and underside included, so they aren't the material's own. Where a molecule has no bound empty level, its LUMO is a state of its box. The dipole is the whole cell's, and is positive where its positive end is on top. Bader's charges are from VASP's smooth valence density, in basins that critic2 found, and in tests lay up to 0.23 e from those of our DFT code (about 6% of Si's, and 10% of H's). ", "in_order": [{"state": "the surface before the step", "is": "a minimum", "lengths_Å": {"O117–H120": 1.0}, "stiff_vibrations_per_cm": [3115], "bonded_neighbours_Å": {"O114": "Hf93 2.09, Hf102 2.12, Hf107 2.23", "O117": "H120 1.00, Hf106 2.12, Hf93 2.16", "H120": "O117 1.00"}, "bader_charges_e": {"O114": -1.33, "O117": -1.35, "H120": 0.68}, "gap_eV": {"r²SCAN+rVV10": 4.84, "HSE06-D3(BJ)": 5.93}, "band_edges_from_the_vacuum_eV": {"r²SCAN+rVV10": {"highest_filled": -7.02, "lowest_empty": -2.18}, "HSE06-D3(BJ)": {"highest_filled": -7.75, "lowest_empty": -1.82}}, "dipole_e_Å": 0.01}, {"state": "the arriving gas", "is": "a molecule of SiC₈H₂₂N₂", "lengths_Å": {"Si127–N134": 1.71}, "stiff_vibrations_per_cm": [1340, 1383, 2179, 2208, 3523, 3541], "bonded_neighbours_Å": {"Si127": "H128 1.48, H129 1.49, N134 1.71, N149 1.72", "N134": "H144 1.01, C131 1.47, Si127 1.71"}, "bader_charges_e": {"Si127": 2.87, "N134": -1.61}, "homo_lumo_gap_eV": {"r²SCAN+rVV10": 5.12, "HSE06-D3(BJ)": 5.51}}, {"state": "the adsorbed complex", "is": "a minimum off the path, the lowest that was found with the gas whole, which may lie at another site", "energy_eV": -1.38, "lengths_Å": {"Si127–N134": 1.7, "H129–Hf108": 2.16, "Si127–Hf108": 3.39}, "stiff_vibrations_per_cm": [1376, 1441, 2068, 2268, 3141, 3390, 3471], "bonded_neighbours_Å": {"Hf108": "O82 2.03, O95 2.06, O87 2.12, O115 2.16, O110 2.18, O113 2.21, H129 2.16", "Si127": "H128 1.47, H129 1.52, N134 1.70, N149 1.71", "H129": "Si127 1.52, Hf108 2.16", "N134": "H144 1.02, C131 1.48, Si127 1.70"}, "bader_charges_e": {"Hf108": 2.64, "Si127": 2.88, "H129": -0.7, "N134": -1.62, "sum over the atoms from the gas": 0.06}, "gap_eV": {"r²SCAN+rVV10": 3.85, "HSE06-D3(BJ)": 4.85}, "dipole_e_Å": 0.3, "other_bonds_since_the_reactants": "Hf108–H129 formed"}, {"state": "the path's start", "is": "a minimum", "energy_eV": -1.24, "lengths_Å": {"H120–N134": 2.06, "Si127–O114": 1.72, "O117–H120": 0.98, "Si127–N134": 1.76}, "other_bonds_since_the_reactants": "Hf102–H129 and Hf107–N149 formed"}, {"state": "saddle 1", "is": "a saddle", "energy_eV": -1.06, "lengths_Å": {"H120–N134": 1.29, "Si127–O114": 1.7, "O117–H120": 1.21, "Si127–N134": 1.84}, "angles_deg": {"O117–H120–N134": 176, "Si127–N134–H120": 97, "N134–Si127–O114": 107}, "imaginary_wavenumber_per_cm": 712, "stiff_vibrations_per_cm": [1382, 1395, 1460, 1466, 1526, 2100, 3326, 3368], "bonded_neighbours_Å": {"O114": "Si127 1.70, Hf93 2.11, Hf102 2.31, Hf107 2.35", "O117": "H120 1.21, Hf106 2.05, Hf93 2.08", "H120": "O117 1.21, N134 1.29", "Si127": "H128 1.50, H129 1.66, O114 1.70, N149 1.79, N134 1.84", "N134": "H144 1.02, H120 1.29, C131 1.50, Si127 1.84"}, "bader_charges_e": {"O114": -1.5, "O117": -1.29, "H120": 0.57, "Si127": 2.95, "N134": -1.51}, "gap_eV": {"r²SCAN+rVV10": 4.26, "HSE06-D3(BJ)": 5.2}, "dipole_e_Å": 0.51, "other_bonds_since_the_reactants": "Hf102–H129 and Hf107–N149 formed"}, {"state": "intermediate 1", "is": "a minimum", "energy_eV": -1.25, "lengths_Å": {"H120–N134": 1.04, "Si127–O114": 1.69, "O117–H120": 1.63, "Si127–N134": 2.01}, "bonded_neighbours_Å": {"O114": "Si127 1.69, Hf102 2.21, Hf93 2.23", "O117": "Hf106 1.99, Hf93 2.00", "H120": "N134 1.04", "Si127": "H128 1.49, H129 1.50, O114 1.69, N149 1.90, N134 2.01", "N134": "H144 1.03, H120 1.04, C131 1.50, Si127 2.01"}, "bader_charges_e": {"O114": -1.52, "O117": -1.25, "H120": 0.52, "Si127": 2.91, "N134": -1.41}, "gap_eV": {"r²SCAN+rVV10": 4.18, "HSE06-D3(BJ)": 5.15}, "dipole_e_Å": 0.5, "other_bonds_since_the_reactants": "Hf107–N149 formed, and Hf107–O114 parted"}, {"state": "saddle 2", "is": "a saddle", "energy_eV": -1.02, "lengths_Å": {"H120–N134": 1.02, "Si127–O114": 1.66, "O117–H120": 2.0, "Si127–N134": 2.78}, "angles_deg": {"O117–H120–N134": 133, "Si127–N134–H120": 90, "N134–Si127–O114": 94}, "stiff_vibrations_per_cm": [1308, 1347, 1645, 2238, 2294, 3260, 3371, 3451], "bonded_neighbours_Å": {"O114": "Si127 1.66, Hf102 2.21, Hf93 2.24", "O117": "Hf93 1.97, Hf106 1.98", "H120": "N134 1.02", "Si127": "H128 1.47, H129 1.47, O114 1.66, N149 1.80", "N134": "H120 1.02, H144 1.02, C131 1.47"}, "bader_charges_e": {"O114": -1.53, "O117": -1.22, "H120": 0.45, "Si127": 2.86, "N134": -1.26}, "gap_eV": {"r²SCAN+rVV10": 3.86, "HSE06-D3(BJ)": 4.9}, "dipole_e_Å": 0.4, "other_bonds_since_the_reactants": "Hf107–N149 formed, and Hf107–O114 parted"}, {"state": "the path's end", "is": "a minimum", "energy_eV": -1.08, "lengths_Å": {"H120–N134": 1.02, "Si127–O114": 1.65, "O117–H120": 2.52, "Si127–N134": 3.66}, "stiff_vibrations_per_cm": [1312, 1350, 1631, 2235, 2285, 3261, 3383, 3484], "bonded_neighbours_Å": {"O114": "Si127 1.65, Hf102 2.22, Hf93 2.23", "O117": "Hf93 1.97, Hf106 1.98", "H120": "N134 1.02", "Si127": "H128 1.47, H129 1.48, O114 1.65, N149 1.77", "N134": "H120 1.02, H144 1.02, C131 1.47"}, "bader_charges_e": {"O114": -1.54, "O117": -1.22, "H120": 0.41, "Si127": 2.86, "N134": -1.22}, "gap_eV": {"r²SCAN+rVV10": 3.43, "HSE06-D3(BJ)": 4.52}, "dipole_e_Å": 0.26, "other_bonds_since_the_reactants": "Hf107–N149 formed, and Hf107–O114 parted"}, {"state": "the surface after the step", "is": "a minimum", "lengths_Å": {"Si127–O114": 1.64}, "stiff_vibrations_per_cm": [1354, 2212, 2274, 3258], "bonded_neighbours_Å": {"O114": "Si127 1.64, Hf102 2.22, Hf93 2.24", "O117": "Hf93 1.97, Hf106 1.98", "Si127": "H128 1.47, H129 1.48, O114 1.64, N149 1.76"}, "bader_charges_e": {"O114": -1.54, "O117": -1.22, "Si127": 2.87}, "gap_eV": {"r²SCAN+rVV10": 4.61, "HSE06-D3(BJ)": 5.71}, "band_edges_from_the_vacuum_eV": {"r²SCAN+rVV10": {"highest_filled": -6.2, "lowest_empty": -1.6}, "HSE06-D3(BJ)": {"highest_filled": -6.92, "lowest_empty": -1.21}}, "dipole_e_Å": 0.44, "other_bonds_since_the_reactants": "Hf107–N149 formed, and Hf107–O114 parted"}, {"state": "the leaving gas", "is": "a molecule of C₄H₁₁N", "lengths_Å": {"H120–N134": 1.02}, "stiff_vibrations_per_cm": [1638, 3432, 3514], "bonded_neighbours_Å": {"H120": "N134 1.02", "N134": "H144 1.02, H120 1.02, C131 1.47"}, "bader_charges_e": {"H120": 0.4, "N134": -1.18}, "homo_lumo_gap_eV": {"r²SCAN+rVV10": 5.46, "HSE06-D3(BJ)": 5.94}}]}, "structures": {"about": "Positions in Å of the reacting groups and the atoms that hold them, with the vacuum along +z. The slab is periodic in its plane, so two bonded atoms may be printed a cell apart. The minima and saddles are r²SCAN+rVV10's.", "the path's start": "Hf93 1.41 1.68 14.43; Hf102 4.51 3.28 14.90; Hf106 -1.27 3.50 15.06; Hf107 4.40 -0.25 15.19; O114 3.10 1.64 15.67; O117 0.37 2.61 16.08; H120 0.97 3.04 16.73; Si127 3.25 1.80 17.38; H128 2.15 0.84 17.72; H129 4.45 2.92 16.97; C130 0.65 2.12 19.48; C131 1.49 3.37 19.23; C132 2.24 3.76 20.51; C133 0.54 4.53 18.86; N134 2.47 3.19 18.13; H135 -0.10 2.35 20.23; H136 0.14 1.79 18.57; H137 1.25 1.28 19.84; H138 2.80 4.69 20.35; H139 1.54 3.93 21.33; H140 2.94 2.98 20.80; H141 -0.10 4.77 19.72; H142 -0.11 4.26 18.02; H143 1.09 5.43 18.58; H144 3.04 4.03 18.06; C145 4.34 0.60 20.08; C146 4.62 -0.28 18.86; C147 3.60 -1.41 18.79; C148 6.01 -0.89 19.02; N149 4.56 0.58 17.62; H150 5.05 1.43 20.13; H151 3.33 1.01 20.04; H152 4.42 0.02 21.01; H153 2.58 -1.02 18.73; H154 3.80 -2.03 17.91; H155 3.68 -2.03 19.68; H156 6.78 -0.11 18.98; H157 6.22 -1.63 18.25; H158 6.08 -1.37 20.00; H159 5.48 1.02 17.51", "saddle 1": "Hf93 1.36 1.70 14.46; Hf102 4.51 3.28 14.90; Hf106 -1.23 3.47 15.09; Hf107 4.38 -0.26 15.16; O114 3.09 1.63 15.67; O117 0.37 2.62 16.04; H120 1.14 2.88 16.94; Si127 3.20 1.76 17.36; H128 2.18 0.71 17.72; H129 4.29 2.98 17.06; C130 0.56 1.88 19.52; C131 1.20 3.21 19.13; C132 2.09 3.76 20.24; C133 0.08 4.23 18.85; N134 2.02 3.08 17.87; H135 -0.13 2.06 20.35; H136 0.00 1.46 18.68; H137 1.29 1.14 19.84; H138 2.47 4.75 19.97; H139 1.53 3.86 21.17; H140 2.95 3.10 20.43; H141 -0.44 4.46 19.78; H142 -0.66 3.81 18.16; H143 0.48 5.14 18.42; H144 2.35 4.02 17.65; C145 4.30 0.61 20.15; C146 4.64 -0.22 18.91; C147 3.67 -1.41 18.81; C148 6.06 -0.76 19.08; N149 4.56 0.65 17.69; H150 4.98 1.46 20.24; H151 3.28 0.98 20.10; H152 4.39 0.01 21.07; H153 2.63 -1.07 18.78; H154 3.89 -1.99 17.91; H155 3.80 -2.06 19.68; H156 6.79 0.06 19.07; H157 6.32 -1.47 18.29; H158 6.14 -1.27 20.04; H159 5.47 1.10 17.57", "saddle 2": "Hf93 1.33 1.79 14.60; Hf102 4.50 3.29 14.80; Hf106 -1.25 3.45 15.10; Hf107 4.42 -0.36 15.17; O114 3.09 2.05 15.96; O117 0.26 2.59 16.04; H120 0.66 3.13 17.92; Si127 3.24 1.73 17.58; H128 2.02 1.14 18.15; H129 3.99 2.82 18.23; C130 0.75 2.96 20.56; C131 1.03 4.17 19.67; C132 2.20 4.97 20.24; C133 -0.21 5.06 19.59; N134 1.41 3.68 18.33; H135 0.44 3.27 21.56; H136 -0.05 2.34 20.13; H137 1.64 2.33 20.65; H138 2.40 5.84 19.60; H139 1.98 5.33 21.24; H140 3.11 4.36 20.28; H141 -0.50 5.44 20.58; H142 -1.06 4.49 19.18; H143 -0.02 5.91 18.93; H144 1.49 4.50 17.72; C145 4.38 0.44 20.03; C146 4.47 -0.49 18.81; C147 3.33 -1.50 18.83; C148 5.80 -1.25 18.89; N149 4.39 0.34 17.53; H150 5.18 1.18 20.02; H151 3.42 0.97 20.07; H152 4.46 -0.15 20.95; H153 2.35 -1.02 18.76; H154 3.46 -2.20 17.99; H155 3.36 -2.08 19.76; H156 6.65 -0.56 18.82; H157 5.89 -2.00 18.11; H158 5.85 -1.74 19.87; H159 5.32 0.76 17.43", "the path's end": "Hf93 1.32 1.77 14.57; Hf102 4.51 3.29 14.78; Hf106 -1.24 3.45 15.11; Hf107 4.40 -0.35 15.15; O114 3.12 1.96 15.88; O117 0.31 2.64 16.03; H120 0.01 3.12 18.48; Si127 3.13 1.67 17.50; H128 1.84 1.11 17.96; H129 3.53 2.91 18.20; C130 -0.80 3.96 20.86; C131 -0.30 4.77 19.67; C132 0.57 5.93 20.15; C133 -1.49 5.33 18.88; N134 0.55 3.90 18.85; H135 -1.43 4.56 21.52; H136 -1.40 3.10 20.52; H137 0.04 3.57 21.44; H138 0.96 6.49 19.30; H139 -0.01 6.61 20.79; H140 1.42 5.56 20.73; H141 -2.12 5.99 19.49; H142 -2.12 4.52 18.50; H143 -1.12 5.90 18.02; H144 0.86 4.42 18.03; C145 4.18 0.51 20.08; C146 4.43 -0.41 18.88; C147 3.39 -1.52 18.84; C148 5.82 -1.03 19.02; N149 4.36 0.40 17.60; H150 4.92 1.32 20.11; H151 3.18 0.96 20.05; H152 4.26 -0.05 21.01; H153 2.38 -1.11 18.74; H154 3.60 -2.18 18.00; H155 3.43 -2.10 19.76; H156 6.60 -0.26 18.98; H157 6.01 -1.77 18.24; H158 5.89 -1.52 20.00; H159 5.28 0.85 17.48"}, "notes_on_the_results": {"doubts": ["At saddle 2 none of the step's own bonds is clearly forming or breaking: each is either well beyond a bond's length or little changed by the unstable mode, in which H139 moves most. So it's either a very loose saddle or that of another motion on the way, such as a group's turning. Values that rest on it are this path's, and a better path may lie lower.", "This path's product lies 1.3 eV above the lowest that was found in r²SCAN+rVV10, so the rise to it is this path's alone, and the step's may be far lower."]}, "run_times": ["search for the step's paths with the learned potential PET-MAD and D3(BJ) (159 atoms): 14,839 s on 16 vCPUs (AMD EPYC).", "first guesses at the step's saddles with the learned potential PET-MAD and D3(BJ) (159 atoms): 668 s on 16 vCPUs (AMD EPYC).", "searches for saddles and their ends with a learned potential, and not DFT, 3 runs (159 atoms): 32 to 476 s each on one shared H100.", "turning groups about their bonds, with no energies: 4 s on 4 vCPUs (AMD EPYC).", "relaxations with a learned potential, and not DFT, 2 runs (143 to 159 atoms): 54 to 55 s each on one shared H100.", "checks of the proposed structures with the learned potential PET-MAD and D3(BJ), 2 runs (159 atoms): 126 to 1,976 s each on 8 vCPUs (AMD EPYC).", "r²SCAN+rVV10 relaxation in VASP, with the learned potential PET-MAD choosing the steps, 10 runs (126 to 159 atoms): 574 to 1,357 s each on 32 vCPUs (AMD EPYC, Intel Xeon).", "r²SCAN+rVV10 single point in VASP, after a rough start in RPBE, 15 runs (126 to 159 atoms): 375 to 836 s each on 32 vCPUs (AMD EPYC, Intel Xeon).", "r²SCAN+rVV10 relaxation of a molecule in VASP, with the learned potential PET-MAD choosing the steps, 4 runs (16 to 33 atoms): 190 to 2,503 s each on 8 vCPUs (AMD EPYC).", "r²SCAN+rVV10 single point of a molecule in VASP, after a rough start in RPBE, 3 runs (16 to 33 atoms): 182 to 385 s each on 8 vCPUs (AMD EPYC).", "r²SCAN+rVV10 search for saddles and their ends in VASP, with the learned potential PET-MAD choosing the steps, 3 runs (159 atoms): 10,680 to 18,298 s each on 32 vCPUs (AMD EPYC).", "search for the lowest product with the learned potential PET-MAD and D3(BJ) (159 atoms): 909 s on 16 vCPUs (AMD EPYC).", "rev-vdW-DF2 single point in VASP, after a rough start in RPBE, 8 runs (126 to 159 atoms): 415 to 1,171 s each on 16 vCPUs (AMD EPYC).", "RPBE single point in VASP, after a rough start in RPBE, 8 runs (126 to 159 atoms): 320 to 655 s each on 16 vCPUs (AMD EPYC).", "HSE06-D3(BJ) single point in VASP, after a rough start in RPBE, 8 runs (126 to 159 atoms): 1,756 to 3,265 s each on 32 vCPUs (AMD EPYC, Intel Xeon).", "rev-vdW-DF2 single point of a molecule in VASP, after a rough start in RPBE, 2 runs (16 to 33 atoms): 69 to 159 s each on 8 vCPUs (AMD EPYC, Intel Xeon).", "RPBE single point of a molecule in VASP, after a rough start in RPBE, 2 runs (16 to 33 atoms): 36 to 87 s each on 8 vCPUs (AMD EPYC, Intel Xeon).", "HSE06-D3(BJ) single point of a molecule in VASP, after a rough start in RPBE, 2 runs (16 to 33 atoms): 68 to 122 s each on 8 vCPUs (AMD EPYC, Intel Xeon).", "r²SCAN+rVV10 force constants by finite differences in VASP, 7 runs (126 to 159 atoms): 6,921 to 16,396 s each on 32 vCPUs (AMD EPYC, Intel Xeon).", "r²SCAN+rVV10 force constants by finite differences in VASP, 2 runs (16 to 33 atoms): 1,469 to 6,120 s each on 8 vCPUs (AMD EPYC)."]}